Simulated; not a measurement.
{"formula": "HfCoSb", "space_group": "F-43m", "property": "point defect", "of": {"defect": "Sn on Sb's site"}, "method": {"name": "HSE06 supercell at one k-point, with the atoms held where r²SCAN left them after a search in PBEsol, and corrected for its size", "program": "VASP 6.6.1, with our DFT code for the band gap and the permittivities, and pydefect 0.10.1 for the correction"}, "notes": ["Charges from +1 to −1 were calculated, in a supercell of 48 atoms whose images lie 10.4 Å apart. There, at one mean-value k-point, away from Γ, VASP relaxed eight defect structures with PBEsol, and then, with r²SCAN, the best at each charge that the defect held. A relaxation stops, often at its first step in the second functional, once it is predicted to gain under 4 meV more in the first or 8 meV in the second, and that gain is counted. One that runs out of steps may have up to 50 meV left. The size correction (after Kumagai and Oba) uses a static permittivity of 24.", "Only the nearest neighbours are listed, so longer bonds may be left out.", "HSE06 may make the gap of a non-magnetic compound of Co far too wide, as it does pyrite's by over 1 eV, so levels may lie nearer one edge or both than is given.", "The remaining notes are on the crystal's structure and ground state.", "The gap in r²SCAN is typically 20 to 30% too narrow, by our tests."], "caution": "Some of these results are doubtful; see the notes after them.", "values": {"host_band_gap_eV": 1.48}, "structure": {"cell": {"a": 6.028}, "sites": [["Hf", "4a", 0, 0, 0], ["Co", "4c", 0.25, 0.25, 0.25], ["Sb", "4b", 0.5, 0.5, 0.5]], "relaxed_in": "r²SCAN", "starting_structure": "a calculated one from the Open Quantum Materials Database"}, "ground_state": {"method": "r²SCAN", "program": "our DFT code", "energy_above_hull_meV_per_atom": 0, "magnetic_order": "none"}, "notes_on_the_results": {"notes": ["VASP then ran HSE06 on two of the defect's structures and on the perfect cell, with the atoms held. Those are the states that were stable in r²SCAN or might become so, and the hybrid hasn't tested any other charge. The valence-band top is the perfect cell's highest level, moved by r²SCAN's step from its k-point to the true top, and the gap of 1.5 eV is HSE06's by our DFT code. These values leave out spin–orbit coupling, which narrows the ground state's gap by 0.03 eV.", "In a hybrid, at least one of this crystal's defects came out stable throughout the gap with its spin spread over many atoms. So the host's own atoms probably take moments in any cell that has spin, which then lies far too low beside those that were run without it. No charge or level here is settled.", "As the Fermi level rises through the gap, the defect's charge seems to go from 0 to −1. (0/−1) isn't settled, and came out 0.64 eV above the valence-band top and 0.84 eV below the conduction-band bottom. No positive state was found to be stable in the gap.", "Counting from the valence-band top, the study from r²SCAN's energies, in the same gap, has (0/−1) shallow, about 0.027 eV from the valence-band top by a hydrogen-like model.", "At a charge of −1, it has 4 Co at 2.65 Å and 6 Hf at 3.00 Å, where Sb had 4 Co at 2.61 Å and 6 Hf at 3.01 Å. At a charge of 0, with one unpaired electron and 63% of the atoms' spin on one Co, it has 4 Co at 2.65 Å and 6 Hf at 3.00 Å, where Sb had 4 Co at 2.61 Å and 6 Hf at 3.01 Å.", "At a charge of 0, HSE06 leaves a force of 0.8 eV/Å, net of any in the perfect cell, on an atom, so that state might gain up to some tenths of an eV by relaxing."], "on_the_method": {"known_error": "Only two deep acceptors' levels were checked, which were 0.06 and 0.13 eV deeper than measured."}}, "run_times": {"this_property": ["Our DFT code, r²SCAN single point (3 atoms, 6×6×6 k-mesh): 4 s on 4 vCPUs (Intel Xeon).", "Our DFT code, HSE06 single point with band energies (3 atoms, 7×7×7 k-mesh, bands at 4 k-points): 31 s on 16 vCPUs (Intel Xeon).", "Our DFT code, r²SCAN single point with band energies (3 atoms, 7×7×7 k-mesh, bands at 4 k-points): 3 s on 4 vCPUs (Intel Xeon).", "Our DFT code, r²SCAN DFPT Γ-point phonons, permittivity and Born charges with their ground state (3 atoms, 7×7×7 k-mesh, further k-points of its own for the field's response): 13 s on 4 vCPUs (AMD EPYC).", "pydefect, finite-size charge corrections, 8 runs: 1 to 4 s each on 4 vCPUs, summing to 18 s.", "Its runs, timed or not, include those on the perfect crystal, and the semilocal search for the defect's structures."]}}